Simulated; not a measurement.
{"formula": "V4MnRu", "space_group": "Cmmm", "property": "magnetic moments under pressure", "method": {"name": "r²SCAN, from cells of slightly less and more volume with the shape and atoms relaxed, at 0 K", "program": "dft", "known_error": "In our tests of r²SCAN on three strongly magnetic metals, the net moment's fall with pressure was within 12% of the measured one in two of them, but three times too small in YFe₂, and in 29 crystals whose d ln m/d ln V was 1 or more, another meta-GGA found no magnetic order in half, and typically differed by a factor of two in the rest."}, "notes": ["The remaining notes are on the crystal's structure and ground state.", "r²SCAN can give a metal moments that are too large, or that the real one lacks, and can choose the wrong order."], "values": {"log_moment_slope_with_log_volume": 7.75, "hydrostatic_bulk_modulus_GPa": 155}, "structure": {"cell": {"a": 4.173, "b": 8.96, "c": 4.163}, "sites": [["V", "4i", 0, 0.3331, 0], ["V", "4j", 0, 0.1646, 0.5], ["Mn", "2a", 0, 0, 0], ["Ru", "2c", 0.5, 0, 0.5]], "relaxed_in": "r²SCAN", "starting_structure": "a calculated one from the Alexandria database"}, "ground_state": {"method": "r²SCAN", "program": "dft", "energy_above_hull_meV_per_atom": 42, "magnetic_order": "antiferromagnetic"}, "notes_on_the_results": {"notes": ["With 2% less and more volume (steps of 0.02 in ln V), and the shape and atoms relaxed, in the same magnetic order, the pressure changes by +3.24 and −2.97 GPa, which is a bulk modulus of 155 GPa. Each 1% of volume changes a by 0.33%, b by 0.34% and c by 0.33%.", "The integral of the spin density's size, which is 1.00 μB per atom, changes by −16.69% when squeezed and by +14.31% when stretched, so d ln m/d ln V is 7.75."]}, "run_times": {"this_property": ["r²SCAN relaxation in a fixed cell, 6 runs (12 atoms, 576 k-points, spin-polarised): from 22 s to 57 s (both of those: 3 steps) on 16 vCPUs (Intel Xeon), summing to 3.6 min."]}}